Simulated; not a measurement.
{"formula": "Ca3ZnPu2N6", "space_group": "C2/m", "property": "magnetic ground state among collinear orders", "method": {"name": "r²SCAN", "program": "dft", "known_error": "On compounds of Ce, Yb and the actinides in our tests, it told rightly whether a magnet has a net moment or is an antiferromagnet in 29 of 41, and gave moments to 30 of 43 that have no magnetic order."}, "notes": ["The moments are spins alone, and a site's is that within a sphere whose radius is about 0.4 of its atom's shortest bond.", "A label such as N1 counts that element's sites, in the structure's order.", "The values with spin–orbit coupling rest on a further run, with no atom moved and the spins started along c. All the others leave it out. A small change in an actinide's spin doesn't show that the coupling matters little.", "A partly filled 5f shell has several states in r²SCAN, and a calculation can end in one that is up to 0.1 eV per atom above the lowest, with another gap and another ranking of the magnetic orders.", "The moments on plutonium are the spins alone, without the orbital moment, which opposes the spin and is usually as large or larger. The real moments on plutonium, and their order, may be quite different, or they may vanish.", "r²SCAN puts the filled 5f levels of plutonium too high and the empty ones too low, so the real gap may be much wider than r²SCAN's.", "With spin–orbit coupling a gap in r²SCAN is usually too narrow, so it needn't be nearer the real one than the gap without."], "caution": "Some of these results are doubtful; see the notes after them.", "structure": {"cell": {"a": 5.637, "b": 10.964, "c": 5.708, "beta": 100.72}, "sites": [["Ca", "2a", 0, 0, 0], ["Ca", "4g", 0, 0.346, 0], ["Zn", "2d", 0, 0.5, 0.5], ["Pu", "4h", 0, 0.1631, 0.5], ["N", "4i", 0.2675, 0, 0.7195], ["N", "8j", 0.2007, 0.1753, 0.261]], "relaxed_in": "r²SCAN", "starting_structure": "a calculated one from the Alexandria database"}, "values": {"magnetic_order": "antiferromagnetic", "kind_of_order_is_decided_in_this_method": false, "net_moment_μB_per_formula_unit": 0.0, "site_moments_μB": {"Pu": [2.62, -2.62], "N1": [0.04, -0.04], "N2": [0.15, -0.15]}, "with_spin_orbit": {"sizes_of_spin_moments_μB": {"Pu": 2.48}}, "without_it_on_the_same_k_points": {"sizes_of_spin_moments_μB": {"Pu": 2.62}}, "list_of_orders": [{"order": "the ground state's order (spins opposed in none of the Pu–Pu pairs at 3.40 Å and all at 5.71 Å)", "energy_meV_per_magnetic_atom": -0.4}, {"order": "spins opposed in 1/4 of the Pu–Pu pairs at 3.40 Å and none at 5.71 Å", "energy_meV_per_magnetic_atom": -0.1}, {"order": "parallel spins", "energy_meV_per_magnetic_atom": 0}, {"order": "spins opposed in half of the Pu–Pu pairs at 3.40 Å and none at 5.71 Å", "energy_meV_per_magnetic_atom": 0.1}, {"order": "spins opposed in all of the Pu–Pu pairs at 3.40 Å and none at 5.71 Å", "energy_meV_per_magnetic_atom": 5.1}]}, "ground_state": {"method": "r²SCAN", "program": "dft", "energy_above_hull_meV_per_atom": 14}, "notes_on_the_results": {"notes": ["By their coarse meshes of k-points, the list's energies can be several meV off.", "The magnetic order is undecided, since the lowest states are too close to rank with confidence. One of them has a net moment of 6.0 μB per formula unit, and the values are for another. Spins are parallel out to 5.64 Å, and opposed in all of the Pu–Pu pairs at 5.71 Å and in 1/3 at 6.17 Å. The spins form alternating (001) layers, 5.6 Å apart.", "No state is clearly lower than this one, of those found from 15 collinear starts. The list's distances and energies, per Pu, are from rougher runs with fewer k-points, on the structure relaxed from parallel spins. With the full k-points, and relaxed only where that promised a gain, this state lies 0.4 meV per Pu below parallel spins. Relaxing this order promised next to no gain, so its structure is the one to which the parallel start relaxed. The gap depends on the order: in r²SCAN and on the same k-points, another state, with a net moment of 6.0 μB per formula unit, has a gap that is 0.15 eV narrower. In the rougher runs, an opposed order at +0.1 meV per Pu has a gap in r²SCAN that is 0.42 eV wider than parallel spins'. The list leaves out further states, from +0.7 up."]}}